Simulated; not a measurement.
{"formula": "SrAg4In8", "space_group": "I4/mmm", "property": "electron–phonon coupling and superconductivity", "method": {"name": "Harmonic phonons and their coupling to the electrons by linear response in r²SCAN, without spin–orbit coupling, and then the isotropic Eliashberg equations, with an assumed μ* of 0.13, the conventional value (arXiv:cond-mat/9604124), which we take at the phonons' root mean square energy", "program": "dft", "known_error": "In our tests on 39 superconductors it gave 0.3 to 5.5 times the measured transition temperature, and typically 1.3 times, on 20 its λ was typically 1.5 times the value inferred from experiment, and a few metals that hardly superconduct, or don't, got transitions of up to 12 K."}, "notes": ["The mesh of phonons stands for a supercell 12 Å wide. The electrons' smearing of 0.4 eV, with which the phonons were calculated, can hide a weak charge-density wave. For the sums over the Fermi surface, the phonons and their coupling were interpolated onto a much denser mesh.", "Our own script gets the gap at 0 K, which is Δ and not 2Δ, from the isotropic transition by Mitrović's fit, the coherence length from that gap, and the penetration depth from λ and the plasma energy, as means over directions for a crystal without defects."], "caution": "Some of these results are doubtful; see the notes after them.", "values": {"electron_phonon_coupling_lambda": 0.55, "lambda_by_the_element_that_moves": {"Sr": 0.03, "Ag": 0.2, "In": 0.32}, "three_lowest_branches_share_of_lambda_percent": 20, "most_strongly_coupled_share_of_the_zone_that_gives_half_of_lambda_percent": 47, "superconducting_temperature_K": 0.83, "superconducting_temperature_at_other_mu_star_K": {"0.10": 1.3, "0.16": 0.48}, "superconducting_temperature_anisotropic_K": 0.86, "superconducting_temperature_by_mcmillans_formula_K": 0.95, "superconducting_temperature_by_allen_and_dynes_formula_K": 0.98, "superconducting_gap_meV": 0.13, "london_penetration_depth_nm": 47, "coherence_length_nm": 950, "sommerfeld_coefficient_with_phonon_enhancement_mJ_per_K2_per_mol_of_formula_units": 15, "states_of_both_spins_at_fermi_level_per_eV_per_atom": 0.31, "plasma_energy_eV": 5.3, "root_mean_square_fermi_speed_1e6_m_per_s": 0.89, "coupling_weighted_logarithmic_mean_phonon_energy_meV": 7.1, "coupling_weighted_root_mean_square_phonon_energy_meV": 9.0, "lambda_times_mean_square_phonon_energy_meV2": 44, "phonon_energy_below_which_half_of_lambda_lies_meV": 7.0, "highest_phonon_energy_meV": 21}, "structure": {"cell": {"a": 10.077, "c": 5.898}, "sites": [["Sr", "2a", 0, 0, 0], ["Ag", "8f", 0.25, 0.25, 0.25], ["In", "8i", 0.3473, 0, 0], ["In", "8j", 0.2826, 0.5, 0]], "relaxed_in": "r²SCAN", "starting_structure": "a calculated one from the Alexandria database"}, "ground_state": {"method": "r²SCAN", "program": "dft", "energy_above_hull_meV_per_atom": 28, "magnetic_order": "none"}, "notes_on_the_results": {"notes": ["The anisotropic transition temperature is from equations that let the gap vary over the Fermi surface, and follow the density of states away from the Fermi level. At a quarter of that temperature, the middle 90% of the states at the Fermi level have gaps of 0.112 to 0.158 meV, a spread of 36% of their mean. With a transition under 1 K, that spread is unsure, and isn't among the values.", "With an eighth of the points on the mesh for the Fermi surface, λ comes out 1% lower, and the transition within 0.1 K. The full mesh's density of states is within 3% of the converged one. The phonons' own mesh wasn't refined."]}, "run_times": {"this_property": ["r²SCAN single point, 2 runs (13 atoms): 10 s (32 k-points) and 34 s (320 k-points) on 4 vCPUs (Intel Xeon).", "r²SCAN relaxation (13 atoms, 160 k-points, 4 steps): 14 s on 16 vCPUs (Intel Xeon).", "r²SCAN DFPT electron–phonon coupling with its ground state, Boltzmann resistivity and Eliashberg equations (13 atoms, 6×6×6 k-mesh, 2×2×2 q-mesh, 14×14×14 fine k- and q-mesh): 22 min on 60 vCPUs (AMD EPYC).", "Together these used 22 vCPU-hours."]}}